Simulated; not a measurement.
{"formula": "PtGa2Br8", "space_group": "C2/m", "property": "spin–orbit splittings at the band edges", "method": {"name": "r²SCAN with spin–orbit coupling", "program": "dft", "known_error": "In our tests on 11 semiconductors with no atom heavier than tellurium, r²SCAN's split-off energies were typically 5% under the measured ones (in Carrier and Wei, arXiv:cond-mat/0403409), while its gaps are usually too narrow, and its spin splittings have had only one test against measurement (Sakano et al., arXiv:1205.3005)."}, "notes": ["The bands, and so the gap, were made self-consistent with spin–orbit coupling, with no atom moved.", "The crystal has an inversion, which with time reversal keeps every level twofold, so no band's spins are split.", "Coordinates of k are in the reciprocal axes of the conventional cell.", "The remaining notes are on the crystal's structure and ground state.", "In a crystal of molecules, the gap in r²SCAN+rVV10 was typically 35 to 45% narrower than by G₀W₀ in our tests.", "With spin–orbit coupling a gap in r²SCAN+rVV10 is usually too narrow, so it needn't be nearer the real one than the gap without."], "structure": {"cell": {"a": 12.583, "b": 7.622, "c": 7.173, "beta": 94.67}, "sites": [["Pt", "2a", 0, 0, 0], ["Ga", "4i", 0.2156, 0, 0.3323], ["Br", "4i", 0.1624, 0, 0.6302], ["Br", "4i", 0.394, 0, 0.3049], ["Br", "8j", 0.1198, 0.2235, 0.1433]], "relaxed_in": "r²SCAN+rVV10", "starting_structure": "a calculated one, made by putting other elements into a structure from the Materials Project or the Crystallography Open Database and relaxing it with the learned potential PET-OMat"}, "values": {"r²SCAN_gap_without_the_coupling_eV": 2.18, "r²SCAN_gap_with_the_coupling_eV": 1.98, "valence_top_at": "zone-boundary point k = (1, 0, 0)", "conduction_bottom_at": "zone-boundary point k = (0.5, 0.5, 0)", "valence_spin_splitting_meV": 0, "valence_spin_splitting_coefficient_α_eV_Å": 0, "conduction_spin_splitting_meV": 0, "conduction_spin_splitting_coefficient_α_eV_Å": 0}, "ground_state": {"method": "r²SCAN+rVV10", "program": "dft", "energy_above_hull_meV_per_atom": 15, "magnetic_order": "none"}, "notes_on_the_results": {"notes": ["Without the coupling, the valence edge at the zone-boundary point k = (1, 0, 0) has three levels within 217 meV. With it, the second pair of levels there lies 130 meV lower than the first, and the third 634 meV lower. The closest fit to one threefold level has a split-off energy of 545 meV. That doesn't count as a value, since without the coupling another level lies only 297 meV beyond them, and may be among those pairs.", "Without the coupling, the conduction edge isn't a threefold level that lies clear of the other bands, so it gets no split-off energy."]}, "run_times": {"this_property": ["r²SCAN single point, 2 runs (11 atoms): 14 s (30 k-points) and 33 s (135 k-points) on 4 vCPUs (Intel Xeon).", "r²SCAN single point with band energies, 2 runs (11 atoms, 30 k-points): 8 s (bands at 72 k-points) and 11 s (bands at 76 k-points) on 16 vCPUs (Intel Xeon).", "r²SCAN+SOC single point with band energies (11 atoms, 30 k-points, with a search for the band edges over many further k-points): 21 s on 16 vCPUs (Intel Xeon).", "Together these used 14 vCPU-minutes."]}}